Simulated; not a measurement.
{"molecule": "MoBr2", "what": "How molybdenum dibromide ionises, takes up an electron and breaks into ions, in the gas", "formula": "Br2Mo", "about": "Each species is calculated as one molecule in vacuum, in its lowest form found. Molecules are chosen to fill series, and some have never been made.", "series": ["The ions of MBr2, in the gas", "The ions of MoBrX, in the gas", "The ions of MoX2, in the gas", "The ions of MoOₙBr2, in the gas", "The ions of Mo(NtBu)ₙBr2, in the gas", "The ions of MoCpₙBr2, in the gas", "The ions of MoCp₂₋ₙBrₙ, in the gas", "The ions of MoClₙBr2, in the gas", "The ions of MoCl₂₋ₙBrₙ, in the gas", "The ions of MoBrₙ, in the gas", "The ions of MoBr2(CO)ₙ, in the gas", "Ions by the loss of Br from MBr2, in the gas", "Ions by the loss of Br from MoBrX, in the gas", "Ions by the loss of X from MoBrX, in the gas", "Ions by the loss of X from MoX2, in the gas", "Ions by the loss of Br from MoOₙBr2, in the gas", "Ions by the loss of Br from Mo(NtBu)ₙBr2, in the gas", "Ions by the loss of Br from MoCpₙBr2, in the gas", "Ions by the loss of Br from MoClₙBr2, in the gas", "Ions by the loss of Br from MoBrₙ, in the gas", "Ions by the loss of Br from MoBr2(CO)ₙ, in the gas"], "method": {"program": "PySCF 2.15.1, with density fitting. Our own code converges most of its orbitals, by direct minimisation, moves the atoms, and does some of its sums in a faster order.", "structures": "Relaxed in ωB97X-D3(BJ) and def2-TZVP (def2-SVP on C and H past 12 atoms), with core potentials beyond Kr, and with diffuse s and p functions for an anion. Differences of its forces gave the harmonic vibrations. Hirshfeld's charges and spins rest on spherical, spin-restricted Hartree–Fock atoms in their ground configurations, with fractional fillings.", "search": "A neutral's shapes, conformers and spins were searched with the learned potential OrbMol-v2, and then with DFT. Each ion was relaxed in its likely spins, first in def2-SVP, from the neutral's structure, from forms that the potential proposed and, with up to 8 atoms, from stretched and bent ones. It's the lowest form that any start reached, even if its bonds changed. Other isomers weren't searched for, and may lie lower.", "energies": "Differences of single points on those structures, with all electrons and scalar relativity (X2C), in x2c-TZVPPall with diffuse s, p and d functions (on H, x2c-TZVPall with a diffuse s). Each electronic state is the lowest found in ωB97X-D3(BJ), and the other methods start from it. Open shells are unrestricted, and so is a singlet where that was found to lower it. The main method is ωB97M-V, whose VV10 term is added after convergence, and B2GP-PLYP is a double hybrid. Each species has the spin that is lowest in ωB97M-V, unless all three other functionals put another lower. PBE0, and r²SCAN more so, tend to spread a hole or an extra electron too widely, which makes such ions too stable. An anion counts only if it holds its electron, in ωB97M-V and at its own structure, since the energy of one that doesn't depends on the basis.", "CCSD(T)": "On BHandHLYP's determinant of the same state, in x2c-QZVPPall with diffuse s to f functions (on H, x2c-TZVPPall with diffuse s and p). The empty orbitals are cut to the natural ones with fillings over about 10⁻⁴, and MP2 adds the rest. The valence is correlated, with the outer core of groups 1 to 12 and the filled d shell of groups 13 and 14. It isn't extrapolated to a complete basis.", "shared_terms": "Every method's value includes the same spin–orbit shift, from two-component X2C with Boettger's screening, in a split-valence basis, with 30% exact and 70% non-collinear Slater exchange, whose spin part is scaled where a transition metal's spin would otherwise change. In tests that scaling itself lowered a state by up to 0.14 eV (2% of an ionisation energy), and which states had it isn't recorded. The shift can also miss much of a degenerate level's lowering, which matters most in small radicals of heavy metals. Adiabatic values and thresholds are for 0 K, with the same unscaled zero-point energies. Vertical ones have none. An affinity is positive where the anion lies below the neutral.", "neutrals_whose_search_was_refined_in_PBE0-D3(BJ)_in_dft": ["MoBr2", "MoBr"]}, "checks_against_measurements": ["On 24 measured vertical ionisation energies of transition metals' compounds (d⁰ and d¹⁰ halides and oxides, metallocenes and two carbonyls), ωB97M-V is off by a mean of 0.22 eV (2.3%), which passes the limit of 5% that was set beforehand, as do its trends. It had no case like this one, so this counts as unchecked.", "On 23 measured adiabatic ionisation energies of transition metals' compounds (small oxides, carbonyls, Cp compounds and three monofluorides), ωB97M-V is off by a mean of 0.22 eV (2.9%), which passes the limit of 5% that was set beforehand, as do its trends. It had no case like this one, so this counts as unchecked.", "On 36 measured adiabatic electron affinities of transition metals' compounds (mostly oxides and carbonyls, with only two halides), ωB97M-V is off by a mean of 0.20 eV (9.8%), which passes the limit of 12% that was set beforehand, as do its trends. It had no case like this one, so this counts as unchecked.", "On 14 measured vertical detachment energies (two thirds of them of metal halides' closed-shell anions), ωB97M-V is off by a mean of 0.13 eV (2.7%), but that is too few to judge. It gave no value for 1 more. Its mean signed error is -2.0%, and its largest is 0.22 eV. Its differences between related molecules are 17% off, and 5 of the 5 that are clearly not zero have the right sign. The other methods' mean errors are PBE0-D3(BJ) 11.1% on 14, r²SCAN-D4 15.0% on 14, B2GP-PLYP-D3(BJ) 5.4% on 14, CCSD(T) 1.2% on 14.", "On 16 measured thresholds of dissociative ionisation (of halomethanes, three hydrides and three carbonyls), ωB97M-V is off by a mean of 0.25 eV (2.1%), which passes the limit of 3% that was set beforehand, as do its trends. It had no case like this one, so this counts as unchecked.", "Vertical affinities and the other thresholds have no check of their own."], "check_of_the_search": "120 of these molecules, of up to 25 atoms, were drawn at random and calculated again from other starts, with twice the search. Of 63 main-group ones, 59 kept their ionisation energies and adiabatic affinity within 0.05 eV (about 0.5% of an ionisation energy), and in 1 a value changed by over 0.2 eV or only one search found the ion. Of 57 with a transition metal, 54 kept their ionisation energies and adiabatic affinity within 0.05 eV (about 0.5% of an ionisation energy), and in none a value changed by over 0.2 eV or only one search found the ion.", "check_in_a_second_code": "Psi4 1.11 repeated ωB97M-V's single points for 56 small molecules drawn at random, from its own first guess and with no search for the electronic state. Of 99 adiabatic ionisation energies and affinities, 88 agree within 0.02 eV (about 0.2% of an ionisation energy, or 1% of an affinity), and 9 differ by over 0.1 eV. In 8 of those Psi4's total energies are the higher, as they would be if it stopped in a higher state. The median difference is 0.3 meV. ", "ionisation": {"vertical_ionisation_energy": {"eV": {"ωB97M-V": 8.71, "PBE0-D3(BJ)": 8.57, "r²SCAN-D4": 8.4, "B2GP-PLYP-D3(BJ)": 8.45, "CCSD(T)": 8.53}, "agreement": "They agree on its sign, and span 0.31 eV (4% of ωB97M-V's).", "of_which_eV": {"spin–orbit": -0.02}}, "adiabatic_ionisation_energy": {"eV": {"ωB97M-V": 8.54, "PBE0-D3(BJ)": 8.42, "r²SCAN-D4": 8.3, "B2GP-PLYP-D3(BJ)": 8.31, "CCSD(T)": 8.42}, "agreement": "They agree on its sign, and span 0.24 eV (3% of ωB97M-V's).", "of_which_eV": {"zero-point": 0.01, "spin–orbit": -0.02}}, "the_ion's_relaxation_from_the_neutral's_structure_in_ωB97M-V_eV": -0.18, "the_orbital_that_is_emptied_in_ωB97M-V": {"percent_on": {"Mo 4d": 62, "Br 4p": 36}, "rms_radius_Å": 1.8, "without_that_electron_it_is_a": "quartet"}}, "attachment": {"vertical_electron_affinity": {"eV": {"ωB97M-V": 1.93, "PBE0-D3(BJ)": 1.94, "r²SCAN-D4": 1.9, "B2GP-PLYP-D3(BJ)": 1.89, "CCSD(T)": 1.98}, "agreement": "They agree on its sign, and span 0.09 eV (5% of ωB97M-V's).", "of_which_eV": {"spin–orbit": -0.01}}, "adiabatic_electron_affinity": {"eV": {"ωB97M-V": 2.59, "PBE0-D3(BJ)": 2.59, "r²SCAN-D4": 2.54, "B2GP-PLYP-D3(BJ)": 2.56, "CCSD(T)": 2.68}, "agreement": "They agree on its sign, and span 0.14 eV (5% of ωB97M-V's).", "of_which_eV": {"zero-point": 0.01, "spin–orbit": -0.01}}, "anion's_vertical_detachment_energy": {"eV": {"ωB97M-V": 2.85, "PBE0-D3(BJ)": 2.86, "r²SCAN-D4": 2.78, "B2GP-PLYP-D3(BJ)": 2.82, "CCSD(T)": 2.87}, "agreement": "They agree on its sign, and span 0.09 eV (3% of ωB97M-V's).", "of_which_eV": {"spin–orbit": -0.1}}, "the_ion's_relaxation_from_the_neutral's_structure_in_ωB97M-V_eV": -0.65, "the_extra_electron's_orbital_in_the_relaxed_anion_in_ωB97M-V": {"percent_on": {"Mo 4d": 75, "Br 4p": 23}, "rms_radius_Å": 1.7, "without_that_electron_it_is_a": "quintet"}}, "breaking": {"a_threshold_is": "The least energy that an electron has to bring, for two parts at rest in their lowest forms. An ion can appear later than that, since no barrier or rate of breaking is calculated, and attachment happens only at the molecule's resonances, which aren't calculated either. A negative threshold means that the step gives out energy. To break a bond into neutrals or an ion pair, an electron usually has to excite the molecule first, which can take several eV more than the energy given. Only the breaks that are listed were calculated, and another, such as one within a ligand or the loss of H2 or HX, may need less.", "breaks": [{"parts": [{"species": "MoBr", "name": "molybdenum monobromide", "spins": {"MoBr": "sextet", "MoBr⁺": "quintet", "MoBr⁻": "septet"}, "in_ωB97M-V_eV": {"adiabatic ionisation energy": 7.95, "adiabatic electron affinity": 1.24}}, {"species": "Br", "name": "bromine atom", "spins": {"Br": "doublet", "Br⁺": "triplet", "Br⁻": "singlet"}, "in_ωB97M-V_eV": {"adiabatic ionisation energy": 11.71, "adiabatic electron affinity": 3.23}}], "thresholds": [{"bond dissociation energy at 0 K": "MoBr2 → MoBr + Br", "eV": {"ωB97M-V": 3.22, "PBE0-D3(BJ)": 3.29, "r²SCAN-D4": 3.37, "B2GP-PLYP-D3(BJ)": 3.36, "CCSD(T)": 3.28}, "agreement": "They agree on its sign, and span 0.15 eV (5% of ωB97M-V's).", "of_which_eV": {"zero-point": -0.02, "spin–orbit": -0.14}}, {"dissociative ionisation": "e⁻ + MoBr2 → MoBr⁺ + Br + 2 e⁻", "eV": {"ωB97M-V": 11.17, "PBE0-D3(BJ)": 11.37, "r²SCAN-D4": 11.6, "B2GP-PLYP-D3(BJ)": 11.34, "CCSD(T)": 11.38}, "agreement": "They agree on its sign, and span 0.43 eV (4% of ωB97M-V's).", "of_which_eV": {"zero-point": -0.02, "spin–orbit": -0.25}, "dissociation_energy_of_MoBr2⁺_into_these_in_ωB97M-V_eV": 2.63}, {"dissociative ionisation": "e⁻ + MoBr2 → MoBr + Br⁺ + 2 e⁻", "eV": {"ωB97M-V": 14.93, "PBE0-D3(BJ)": 15.03, "r²SCAN-D4": 15.18, "B2GP-PLYP-D3(BJ)": 15.03, "CCSD(T)": 14.95}, "agreement": "They agree on its sign, and span 0.25 eV (2% of ωB97M-V's).", "of_which_eV": {"zero-point": -0.02, "spin–orbit": -0.19}, "dissociation_energy_of_MoBr2⁺_into_these_in_ωB97M-V_eV": 6.39}, {"dissociative attachment": "e⁻ + MoBr2 → MoBr⁻ + Br", "eV": {"ωB97M-V": 1.98, "PBE0-D3(BJ)": 2.02, "r²SCAN-D4": 2.06, "B2GP-PLYP-D3(BJ)": 2.16, "CCSD(T)": 1.92}, "agreement": "They agree on its sign, and span 0.24 eV (12% of ωB97M-V's).", "of_which_eV": {"zero-point": -0.03, "spin–orbit": -0.14}, "dissociation_energy_of_MoBr2⁻_into_these_in_ωB97M-V_eV": 4.57}, {"dissociative attachment": "e⁻ + MoBr2 → MoBr + Br⁻", "eV": {"ωB97M-V": -0.01, "PBE0-D3(BJ)": 0.02, "r²SCAN-D4": 0.04, "B2GP-PLYP-D3(BJ)": 0.12, "CCSD(T)": 0.02}, "agreement": "They leave its sign open, as one is within 0.05 eV of zero, and span 0.13 eV.", "of_which_eV": {"zero-point": -0.02, "spin–orbit": 0.01}, "dissociation_energy_of_MoBr2⁻_into_these_in_ωB97M-V_eV": 2.58}, {"ion pair": "e⁻ + MoBr2 → MoBr⁺ + Br⁻ + e⁻", "eV": {"ωB97M-V": 7.94, "PBE0-D3(BJ)": 8.11, "r²SCAN-D4": 8.27, "B2GP-PLYP-D3(BJ)": 8.11, "CCSD(T)": 8.12}, "agreement": "They agree on its sign, and span 0.33 eV (4% of ωB97M-V's).", "of_which_eV": {"zero-point": -0.02, "spin–orbit": -0.09}}]}], "notes": ["In ωB97M-V the lowest dissociative ionisation here is e⁻ + MoBr2 → MoBr⁺ + Br + 2 e⁻, at 11.17 eV. It's the lowest in the other methods too.", "In ωB97M-V the lowest dissociative attachment here is e⁻ + MoBr2 → MoBr + Br⁻, at -0.01 eV. It's the lowest in the other methods too."]}, "structures": [{"species": "MoBr2", "spin": "quintet", "⟨S²⟩_in_ωB97M-V": 6.02, "in_ωB97X-D3(BJ)": {"parts": [{"part": "Mo", "count": 1, "Hirshfeld_charge_e": 0.45, "Hirshfeld_spin": 3.75}, {"part": "Br", "count": 2, "distances_Å": {"Mo–Br": 2.404}, "Hirshfeld_charge_e": -0.23, "Hirshfeld_spin": 0.12}], "angles_degrees": {"Br–Mo–Br": [130]}, "zero_point_energy_eV": 0.039, "harmonic_wavenumbers_cm⁻¹": "50 259 328", "atoms_Å": "Mo 0.000 0.000 0.000; Br 2.310 0.612 0.263; Br -1.742 1.053 -1.278"}}, {"species": "MoBr2⁺", "spin": "quartet", "⟨S²⟩_in_ωB97M-V": 3.79, "spins_relaxed": ["doublet", "quartet", "sextet"], "starts_relaxed": {"by the learned potential": 54, "by DFT": 16}, "in_ωB97X-D3(BJ)": {"parts": [{"part": "Mo", "count": 1, "Hirshfeld_charge_e": 0.82, "Hirshfeld_spin": 2.9}, {"part": "Br", "count": 2, "distances_Å": {"Mo–Br": 2.297}, "Hirshfeld_charge_e": 0.09, "Hirshfeld_spin": 0.05}], "angles_degrees": {"Br–Mo–Br": [127]}, "zero_point_energy_eV": 0.047, "harmonic_wavenumbers_cm⁻¹": "58 316 390", "atoms_Å": "Mo 0.000 0.000 0.000; Br 0.890 -1.439 1.553; Br -1.167 -0.569 -1.894"}}, {"species": "MoBr2⁻", "spin": "sextet", "⟨S²⟩_in_ωB97M-V": 8.76, "spins_relaxed": ["doublet", "quartet", "sextet"], "starts_relaxed": {"by the learned potential": 54, "by DFT": 11}, "in_ωB97X-D3(BJ)": {"parts": [{"part": "Mo", "count": 1, "Hirshfeld_charge_e": 0.0, "Hirshfeld_spin": 4.69}, {"part": "Br", "count": 2, "distances_Å": {"Mo–Br": 2.565}, "Hirshfeld_charge_e": -0.5, "Hirshfeld_spin": 0.15}], "angles_degrees": {"Br–Mo–Br": [180]}, "zero_point_energy_eV": 0.033, "harmonic_wavenumbers_cm⁻¹": "51 52 173 254", "atoms_Å": "Mo 0.000 0.000 0.000; Br 1.302 -0.550 2.141; Br -1.299 0.552 -2.142"}}], "run_times": ["ωB97X-D3(BJ) relaxations of a neutral species, with its vibrations, and its single points in four functionals and with spin–orbit coupling, and its ions at that structure, its Hartree–Fock orbitals and its dipole in small fields, in PySCF, 3 runs (1 to 3 atoms): 18 to 620 s each on 4 vCPUs (AMD EPYC).", "CCSD(T) in a quadruple-zeta basis, in PySCF, 9 runs (2 to 3 atoms): 93 to 363 s each on 8 vCPUs (AMD EPYC, Intel Xeon).", "search over the ions' shapes, conformers and spins, with the learned potential OrbMol-v2 (3 atoms): 26 s on 4 vCPUs (AMD EPYC).", "ωB97X-D3(BJ) relaxations of a cation, with its vibrations, and its single points in four functionals and with spin–orbit coupling, in PySCF, 3 runs (1 to 3 atoms): 17 to 874 s each on 4 vCPUs (AMD EPYC, Intel Xeon).", "ωB97X-D3(BJ) relaxations of an anion, with its vibrations, and its single points in four functionals and with spin–orbit coupling, in PySCF, 3 runs (1 to 3 atoms): 22 to 630 s each on 4 vCPUs (AMD EPYC).", "CCSD(T) in a quadruple-zeta basis, in PySCF, 3 runs (1 atoms): 13 to 16 s each on 4 vCPUs (AMD EPYC)."]}